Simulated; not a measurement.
{"formula": "MgCr2Se4", "space_group": "Fd-3m", "property": "effective masses", "method": {"name": "r²SCAN without spin–orbit coupling or phonons, as the bare bands' conductivity masses, averaged over each edge's carriers at 300 K", "program": "The DFT code and BoltzTraP2 26.3.1", "known_error": "We have no test on magnets or on bands as narrow as its holes', whose masses depend strongly on the functional, and whose real carriers often hop as small polarons."}, "notes": ["The distance to the next band is the least at one k-point, among the states within 0.1 eV of the edge.", "A density-of-states mass is that of one band with both spins which would hold as many carriers.", "Spin–orbit coupling splits a degenerate valence top, and in our tests on nine cubic crystals made the holes' density-of-states mass 1.8 times lighter.", "The moments are held in their order, which a real crystal may have lost at 300 K. Another order, even of nearly the same energy, can halve or double a heavy mass.", "Coordinates of k are in the reciprocal axes of the conventional cell.", "The remaining notes are on the crystal's structure and ground state.", "r²SCAN can choose the wrong magnetic order, or give one to a crystal that really has none."], "caution": "The crystal's structure or ground state is in some doubt; see the notes after the results.", "structure": {"origin_choice": 2, "cell": {"a": 10.717}, "sites": [["Mg", "8a", 0.125, 0.125, 0.125], ["Cr", "16d", 0.5, 0.5, 0.5], ["Se", "32e", 0.2623, 0.2623, 0.2623]], "relaxed_in": "r²SCAN", "starting_structure": "a calculated one from the Materials Project"}, "values": {"electron_mass_mₑ": 0.69, "electron_density_of_states_mass_mₑ": 1.4, "effective_density_of_conduction_states_at_300_K_per_cm3": 4.3e+19, "conduction_bottom_at": "near k = (0.92, 0, 0)", "distance_to_the_next_conduction_band_of_its_spin_eV": 0.0, "distance_to_the_conduction_bottom_of_the_other_spin_eV": 0.59, "hole_mass_mₑ": 3.4, "hole_density_of_states_mass_mₑ": 5.8, "effective_density_of_valence_states_at_300_K_per_cm3": 3.5e+20, "valence_top_at": "Γ", "distance_to_the_next_valence_band_of_its_spin_eV": 0.0, "distance_to_the_valence_top_of_the_other_spin_eV": 0.11}, "ground_state": {"method": "r²SCAN", "program": "dft", "energy_above_hull_meV_per_atom": 0, "magnetic_order": "ferromagnetic"}, "notes_on_the_results": {"notes": ["Three bands of one spin meet at the valence top.", "The remaining notes are on the crystal's structure and ground state.", "Without a U, the gap in r²SCAN of a compound with moments on an open d shell can be several times too narrow."]}, "run_times": {"this_property": ["r²SCAN single point with band energies, 6 runs (14 atoms, 128 k-points, spin-polarised): from 11 s (bands at 16 k-points) to 98 s (bands at 320 k-points) on 16 vCPUs, summing to 4.0 min.", "r²SCAN single point with band energies (14 atoms, 128 k-points, bands at 2 k-points, spin-polarised): 22 s on 4 vCPUs (AMD EPYC).", "BoltzTraP2, band interpolation and Boltzmann transport (14 atoms, 10 bands, 311 irreducible k-points): 13 s on 4 vCPUs (AMD EPYC).", "Together these used 66 vCPU-minutes."]}}